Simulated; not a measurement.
{"material": "amorphous B₃₁Si₂₆Al₂₄Ti₁₉ oxide", "family": "silicate glasses and oxynitrides", "design": {"base": "Si", "second": "B", "second_percent": 31, "third": "Al", "third_percent": 24, "fourth": "Ti", "fourth_percent": 19, "nitrogen": 0}, "nominal_atomic_percent": {"Al": 8.81, "B": 11.38, "O": 63.3, "Si": 9.54, "Ti": 6.97}, "method": "One cell of this glass, which learned potentials quenched from the melt and DFT then relaxed. One cell's values scatter about the glass's. Springs kept the hot anions from pairing. So fast a quench leaves more disorder than a real glass has, and the composition may really crystallise or unmix. VASP then calculated the cells in r²SCAN+rVV10 at one k-point, without spin. A cell counts as relaxed if no force is over 0.15 eV/Å. A learned potential proposes how the ions follow a strain or a field, and directions in which it slides are pinned. That can leave one cell's modulus a fifth too high. The moduli are Voigt's averages, an upper bound. Neighbours are counted within 1.32 times the cation's usual distance to its three nearest anions, and their means are over the cations. The mean bond length averages each kind of bond's median. The formation energy is from the elements' crystals and molecules, whose runs had their own cutoff and k-meshes, with no correction. The electrons' responses are plain r²SCAN's. The spectrum is of independent electrons on a finer mesh, with the empty bands raised by HSE06's shift. Tauc's line is fitted where α is 30,000 to 200,000 per cm, and no gap is given where it ends well below the cells' lowest transitions. The index is at 633 nm, from ε∞ in a finite field, with that spectrum's dispersion.", "check_against_measurements": {"summary": "Against measurements on dense films and bulk glasses of oxides and oxynitrides, this method's mean error, and its root-mean-square error in a change, were: density 1% low and 5% (45 cases); Young's modulus 18% low and 21% (29 cases); index 1% high and 3% (34 cases); dielectric constant κ 3% low and 37% (76 cases); Tauc gap 13% low and 23% (31 cases, and 1 with no value). Over amorphous materials of all sorts, they were 1% high and 2% for 50 bond lengths, and 1% high and 13% for 53 coordination numbers. No formation energy or thermal conductivity was compared.", "properties": {"density": {"bar": "met", "least_change_taken_as_resolved": "12%"}, "Young's modulus": {"bar": "missed, with an error in a change of 21% (23% among films), against a bar of 11% and 64% for predicting no change", "least_change_taken_as_resolved": "26%"}, "refractive index": {"bar": "missed, with an error in a change of 4.1% among films, against a bar of 3.5% and 19% for predicting no change", "least_change_taken_as_resolved": "7%"}, "dielectric constant κ": {"bar": "missed, with an error in a change of 37% (45% among films), against a bar of 15% and 90% for predicting no change", "least_change_taken_as_resolved": "57%"}, "Tauc gap": {"bar": "missed, with an error in a change of 23%, against a bar of 9% and 39% for predicting no change", "least_change_taken_as_resolved": "26%"}, "mean bond length": {"bar": "missed, with an error in a change of 2.7% among films, against a bar of 2% and 22% for predicting no change", "least_change_taken_as_resolved": "4%"}, "mean coordination number": {"bar": "missed, with an error in a change of 13% (15% among films), against a bar of 10% and 69% for predicting no change", "least_change_taken_as_resolved": "17%"}}}, "atoms_in_the_cell": {"Al": 8, "B": 12, "O": 64, "Si": 10, "Ti": 7}, "density_g_per_cm3": 2.316, "youngs_modulus_gpa": 50.313, "mean_coordination": 3.784, "mean_bond_length_angstrom": 1.626, "formation_energy_ev_per_atom": -2.915, "static_dielectric_constant": 5.536, "refractive_index": 1.6, "tauc_gap_ev": 4.497, "bulk_modulus_gpa": 32.692, "shear_modulus_gpa": 20.23, "electronic_dielectric_constant": 2.501, "hse06_gap_between_levels_at_gamma_ev": 3.852, "failures": [], "structure_from_the_learned_potential": {"cubic_cell_side_angstrom": 11.247, "positions_angstrom": {"Al": [[2.066, 8.38, 8.589], [6.745, 7.956, 3.449], [8.672, 10.957, 9.136], [2.334, 1.904, 4.79], [2.87, 9.907, 3.883], [5.575, 2.066, 4.353], [10.529, 2.363, 5.988], [2.789, 0.22, 8.956]], "B": [[8.586, 10.007, 2.953], [11.014, 9.047, 5.713], [2.641, 6.723, 6.189], [4.549, 9.714, 7.867], [4.49, 5.038, 10.856], [9.084, 0.768, 4.355], [4.221, 1.766, 6.864], [0.341, 8.751, 3.233], [9.281, 6.196, 9.09], [9.584, 7.777, 2.591], [6.334, 3.132, 6.649], [1.058, 0.045, 5.653]], "O": [[9.631, 0.204, 10.558], [4.098, 1.847, 5.481], [9.104, 1.645, 3.275], [2.278, 11.114, 5.083], [5.449, 2.241, 7.421], [8.49, 8.543, 3.086], [5.058, 4.946, 0.844], [5.257, 3.37, 3.231], [6.098, 9.318, 2.646], [1.712, 3.456, 1.397], [0.19, 10.334, 6.018], [0.903, 5.281, 3.075], [5.77, 0.227, 1.096], [8.44, 10.505, 1.713], [3.493, 5.525, 3.3], [7.953, 6.39, 8.923], [3.662, 0.093, 10.447], [0.833, 1.425, 5.806], [10.716, 8.389, 2.197], [6.715, 6.26, 2.715], [7.183, 10.891, 10.167], [10.574, 2.822, 10.195], [0.551, 9.182, 8.796], [5.344, 10.793, 8.105], [10.42, 3.471, 4.649], [9.148, 9.493, 8.505], [9.38, 1.11, 5.602], [10.245, 7.111, 8.978], [6.725, 2.731, 5.462], [1.11, 0.654, 9.245], [5.016, 8.647, 7.211], [10.492, 3.127, 7.533], [3.281, 1.309, 7.672], [8.835, 10.659, 4.085], [7.917, 1.029, 8.235], [11.007, 8.543, 4.462], [10.377, 3.644, 1.935], [10.479, 8.264, 6.664], [8.241, 4.171, 3.221], [9.357, 6.46, 2.473], [6.212, 7.676, 5.037], [1.791, 6.173, 5.282], [9.693, 4.898, 9.453], [2.142, 7.489, 7.15], [0.435, 5.485, 0.446], [7.485, 3.605, 9.732], [4.016, 6.537, 6.022], [8.246, 2.132, 0.58], [0.999, 4.619, 8.926], [5.605, 1.802, 10.351], [2.267, 3.645, 4.788], [3.864, 8.874, 4.834], [2.065, 1.514, 3.138], [3.174, 4.79, 10.707], [3.682, 1.892, 1.061], [6.009, 0.554, 3.676], [6.607, 4.321, 7.218], [5.242, 5.385, 9.766], [8.12, 5.021, 0.715], [1.543, 9.218, 3.021], [2.222, 7.283, 9.933], [3.824, 10.664, 2.659], [1.062, 1.043, 0.766], [3.214, 9.785, 8.342]], "Si": [[4.606, 0.994, 0.108], [10.856, 3.843, 8.883], [0.538, 4.501, 1.725], [2.156, 1.922, 1.627], [9.572, 3.214, 3.333], [10.423, 8.583, 8.255], [5.397, 10.761, 2.613], [4.791, 7.946, 5.74], [8.106, 5.456, 2.27], [2.117, 5.086, 4.145]], "Ti": [[6.744, 5.014, 8.88], [0.039, 1.069, 10.552], [6.258, 0.932, 8.839], [5.04, 4.981, 2.638], [1.664, 5.665, 10.304], [7.8, 0.389, 0.467], [8.761, 3.638, 10.964]]}}, "structure_relaxed_by_dft": {"cubic_cell_side_angstrom": 11.249, "positions_angstrom": {"Al": [[2.065, 8.396, 8.59], [6.748, 7.946, 3.444], [8.659, 10.964, 9.141], [2.344, 1.889, 4.794], [2.879, 9.913, 3.884], [5.578, 2.061, 4.357], [10.547, 2.361, 5.985], [2.785, 0.23, 8.957]], "B": [[8.574, 10.008, 2.948], [11.017, 9.034, 5.71], [2.635, 6.73, 6.198], [4.551, 9.738, 7.861], [4.485, 5.018, 10.88], [9.083, 0.77, 4.352], [4.218, 1.774, 6.871], [0.344, 8.756, 3.231], [9.294, 6.195, 9.097], [9.584, 7.782, 2.585], [6.327, 3.142, 6.654], [1.066, 0.034, 5.652]], "O": [[9.612, 0.212, 10.562], [4.105, 1.844, 5.48], [9.099, 1.645, 3.263], [2.298, 11.105, 5.1], [5.435, 2.263, 7.434], [8.485, 8.542, 3.077], [5.057, 4.909, 0.867], [5.252, 3.364, 3.241], [6.107, 9.32, 2.656], [1.715, 3.452, 1.416], [0.192, 10.324, 6.006], [0.903, 5.287, 3.072], [5.772, 0.22, 1.091], [8.434, 10.509, 1.706], [3.493, 5.535, 3.312], [7.96, 6.387, 8.954], [3.665, 0.102, 10.444], [0.837, 1.416, 5.795], [10.714, 8.41, 2.196], [6.724, 6.266, 2.7], [7.17, 10.906, 10.161], [10.58, 2.815, 10.206], [0.552, 9.202, 8.8], [5.34, 10.828, 8.099], [10.428, 3.466, 4.643], [9.148, 9.5, 8.512], [9.386, 1.118, 5.598], [10.26, 7.113, 8.983], [6.724, 2.716, 5.473], [1.101, 0.674, 9.24], [5.023, 8.677, 7.194], [10.514, 3.101, 7.541], [3.267, 1.317, 7.671], [8.823, 10.66, 4.082], [7.922, 1.051, 8.249], [11.016, 8.519, 4.461], [10.382, 3.639, 1.931], [10.481, 8.262, 6.673], [8.245, 4.18, 3.22], [9.369, 6.461, 2.467], [6.222, 7.662, 5.037], [1.788, 6.147, 5.305], [9.705, 4.885, 9.434], [2.135, 7.521, 7.143], [0.434, 5.475, 0.434], [7.476, 3.607, 9.711], [4.017, 6.546, 6.039], [8.228, 2.146, 0.579], [1.022, 4.598, 8.936], [5.611, 1.813, 10.368], [2.271, 3.628, 4.773], [3.872, 8.862, 4.813], [2.059, 1.488, 3.146], [3.164, 4.777, 10.734], [3.683, 1.889, 1.072], [6.023, 0.559, 3.669], [6.588, 4.341, 7.215], [5.238, 5.384, 9.792], [8.137, 5.021, 0.702], [1.547, 9.235, 3.029], [2.232, 7.287, 9.924], [3.83, 10.673, 2.658], [1.066, 1.041, 0.76], [3.218, 9.8, 8.348]], "Si": [[4.608, 0.996, 0.115], [10.875, 3.828, 8.89], [0.537, 4.501, 1.721], [2.153, 1.916, 1.637], [9.572, 3.215, 3.327], [10.426, 8.589, 8.264], [5.406, 10.763, 2.611], [4.799, 7.949, 5.737], [8.115, 5.46, 2.259], [2.112, 5.078, 4.147]], "Ti": [[6.733, 5.028, 8.882], [0.032, 1.054, 10.56], [6.256, 0.963, 8.839], [5.04, 4.979, 2.657], [1.673, 5.667, 10.303], [7.796, 0.395, 0.466], [8.757, 3.634, 10.952]]}}, "run_times": ["melt and quench on the learned potential PET-MAD-S 1.6 (with VASP's single points, to correct its pressure), 6 runs (98 to 101 atoms): 7,156 to 10,309 s each on 4 vCPUs (AMD EPYC).", "r²SCAN+rVV10 relaxation in VASP, 6 runs (98 to 101 atoms): 314 to 745 s each on 16 vCPUs (AMD EPYC, Intel Xeon).", "r²SCAN response to a field in VASP, 4 runs (98 to 101 atoms): 777 to 1,940 s each on 16 vCPUs (AMD EPYC, Intel Xeon).", "r²SCAN response to a field in VASP (again, by damped steps, as the Born charges had missed their sum rule), 2 runs (101 atoms): 2,060 to 3,697 s each on 16 vCPUs (AMD EPYC).", "r²SCAN+rVV10 force constants in VASP, 4 runs (98 to 101 atoms): 581 to 1,101 s each on 16 vCPUs (AMD EPYC, Intel Xeon).", "r²SCAN+rVV10 elastic constants in VASP, 6 runs (98 to 101 atoms): 704 to 1,762 s each on 16 vCPUs (AMD EPYC, Intel Xeon).", "HSE06 levels in VASP, 4 runs (98 to 101 atoms): 154 to 353 s each on 16 vCPUs (AMD EPYC, Intel Xeon).", "r²SCAN optical spectrum in VASP, 4 runs (98 to 101 atoms): 406 to 895 s each on 16 vCPUs (AMD EPYC, Intel Xeon)."]}